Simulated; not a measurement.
{"formula": "HfZrTiPd4As4", "space_group": "Pm", "property": "band gap", "method": {"name": "HSE06, without phonons or spin–orbit coupling, but for the values that name the coupling", "program": "dft", "known_error": "In our tests HSE06 closed several narrow gaps, of up to 0.3 eV, and an optical one of 0.75 eV. A zero can also be false where the real crystal has a lower symmetry."}, "structure": {"cell": {"a": 6.537, "b": 3.887, "c": 7.651, "beta": 90.18}, "sites": [["Hf", "1a", 0, 0, 0], ["Zr", "1b", 0.4291, 0.5, 0.4931], ["Ti", "1b", 0.9204, 0.5, 0.6256], ["Pd", "1a", 0.1033, 0, 0.3692], ["Pd", "1a", 0.6119, 0, 0.7536], ["Pd", "1b", 0.3144, 0.5, 0.8713], ["Pd", "1b", 0.8322, 0.5, 0.2484], ["As", "1a", 0.1984, 0, 0.6835], ["As", "1a", 0.7109, 0, 0.4367], ["As", "1b", 0.2419, 0.5, 0.1859], ["As", "1b", 0.7209, 0.5, 0.9323]], "relaxed_in": "r²SCAN", "starting_structure": "a calculated one from the Open Quantum Materials Database"}, "values": {"band_gap_eV": 0.0, "band_gap_with_spin_orbit_eV": 0.0}, "ground_state": {"method": "r²SCAN", "program": "dft", "energy_above_hull_meV_per_atom": 13, "band_gap_eV": 0.0, "band_gap_with_spin_orbit_eV": 0.0, "magnetic_order": "none"}, "notes_on_the_results": {"notes": ["The valence and conduction bands overlap, by at least 0.56 eV.", "When HSE06 is made self-consistent with spin–orbit coupling, any gap is still under 0.05 eV."]}, "run_times": {"this_property": ["HSE06 single point with band energies (11 atoms, 72 k-points, bands at 10 k-points): 53 s on 16 vCPUs (AMD EPYC).", "HSE06+SOC single point with band energies (11 atoms, 72 k-points, bands at 2 k-points): 3.9 min on 32 vCPUs (AMD EPYC).", "Together these used 2.3 vCPU-hours."]}}